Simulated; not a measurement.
{"material": "YAuAl", "space_group": "Pnma (62)", "method": "Plane-wave PAW DFT in our DFT code, on a perfect, fully ordered crystal, which may really be disordered, or stable only at another pressure or temperature. The main method, r²SCAN, relaxed it at 0 K within its space group, and searched its primitive cell for a lower electronic or magnetic state. Its Fermi surface is in r²SCAN, PBEsol, LAK (the meta-GGA of Lebeda, Aschebrock and Kümmel), HSE06 and r²SCAN with spin–orbit coupling, all from that structure and any moments, with no further search. Spin–orbit coupling is left out unless it's named. The interpolated bands were cut into sheets at a row of energies, for a thermal mean at 295 K, and Chambers's formula was summed over the electrons' semiclassical orbits on them, without magnetic breakdown. Except in any section on phonons, the scattering isn't calculated. Every state is assumed to have either the same mean free path λ or the same relaxation time, whose size then cancels from the weak-field Hall coefficient. In r²SCAN, PBEsol, LAK, HSE06 and r²SCAN with spin–orbit coupling the sheets are the program's coarser ones, since the run with the usual ones failed. The Hall tensors for assumed scattering in r²SCAN, PBEsol, LAK, HSE06 and r²SCAN with spin–orbit coupling, at 295 K, and any bands' parts of them, come instead from further runs, in which our own code summed the weak-field limit of Chambers's formula over the sheets' triangles, with no orbits. Those sheets were cut at the usual accuracy, though in PBEsol, LAK, HSE06 and r²SCAN with spin–orbit coupling without the program's optional refinement.", "definitions": "The Hall tensor R is that of E = (R B) × J, and is negative for electrons. Its mean is a third of its trace. The Hall density is 1/|eR|, from that mean, and counts the carriers only for a single round pocket. ρλ is the resistivity times an equal path, and its mean is that of the mean conductivity. The Hall mobility is the size of the mean R over the mean resistivity, so in an anisotropic metal it mixes directions. It's left out where the anisotropy is extreme, or puts it above the mobility for every choice of axes. The ballistic conductance is per area of the named plane. x lies along a, y in the plane of a and b, and z at right angles to both.", "tests": "Our tests, as shares of a Hall tensor's largest component (or of 0.5e-10 m³/C, if that is more), for assumed scattering: in the main method, finer meshes and sheets moved about 4,000 metals' tensors at 0 K by a median 0.3%, about one in 100 by over 10%, and the worst by 56%. Our own sum over the triangles stands in for the orbits where the usual sheets failed, where ρλ differs over tenfold between directions, or where the tensors at 0 and 295 K lie very far apart. In PBEsol, VASP with BoltzTraP2 repeated 131 cells of up to 8 atoms within a median 2.5% for equal paths and 5% for equal times, though a tenth were over about 20% off, and the worst 73%. The finer settings moved the mean transverse magnetoresistance at 100 T nm by a median 0.3% of itself and up to 20%, where it's over 0.001%. HSE06's k-mesh is twice as coarse as the others', and neither it nor the phonons' meshes were tested.", "lab_check": "Our Hall coefficients missed their lab check, which was fixed beforehand for equal paths. In 15 nonmagnetic compounds at room temperature, two of them silicides and none an aluminide, the main method's differed from the measured ones by a median 59%, with one sign wrong, and 5 of 14 elements' signs were wrong too. For equal times the compounds' differed by 57%, with no sign wrong. With the phonons' own scattering they differed by 39%, with no sign wrong, in the 14 that gave a value. Most of the measurements are of films or were read off figures, and three doubtful ones were left out. Other studies of three of our worst misses, which we looked for only afterwards, differ from those used by up to tenfold and lie nearer to ours, so these figures may overstate our errors up to twofold.", "series": ["Crystals in Pnma with 4 Al, 4 Au and 4 X in the primitive cell: Hall coefficients", "Crystals in Pnma with 4 Al, 4 Y and 4 X in the primitive cell: Hall coefficients"], "doubts": ["Some of these results are doubtful; see the notes after them."], "with_the_phonons'_scattering": "Its phonons weren't calculated, so its stability is unchecked too.", "Hall_coefficient_at_295_K_for_assumed_scattering_1e-10_m3_C": {"r²SCAN": {"equal_mean_free_paths": {"field along a": 4.44, "field along b": -2.61, "field along c": 2.32, "mean": 1.38}, "equal_relaxation_times": {"field along a": 6.76, "field along b": 1.34, "field along c": 3.33, "mean": 3.81}}, "PBEsol": {"equal_mean_free_paths": {"field along a": 3.88, "field along b": -0.536, "field along c": 1.61, "mean": 1.65}, "equal_relaxation_times": {"field along a": 6.48, "field along b": 3.18, "field along c": 3.01, "mean": 4.22}}, "LAK": {"equal_mean_free_paths": {"field along a": 4.64, "field along b": -2.76, "field along c": 2.37, "mean": 1.42}, "equal_relaxation_times": {"field along a": 6.83, "field along b": 1.29, "field along c": 3.29, "mean": 3.8}}, "HSE06": {"equal_mean_free_paths": {"field along a": 5.44, "field along b": -3.04, "field along c": 2.41, "mean": 1.6}, "equal_relaxation_times": {"field along a": 7.09, "field along b": 0.248, "field along c": 2.92, "mean": 3.42}}, "r²SCAN with spin–orbit coupling": {"equal_mean_free_paths": {"field along a": 4.88, "field along b": -2.0, "field along c": 2.15, "mean": 1.68}, "equal_relaxation_times": {"field along a": 6.47, "field along b": 2.69, "field along c": 2.9, "mean": 4.02}}}, "its_mean_for_equal_paths": {"sign": "All 5 methods with a value have it positive, though they share that assumption.", "range_across_methods_1e-10_m3_C": 0.3, "as_percent_of_their_mean_size": 19.0}, "from_that_mean": {"r²SCAN": {"sign": "as of holes", "Hall_density_1e22_per_cm3": 4.51, "Hall_density_per_atom": 0.936, "Hall_mobility_for_each_nm_of_path_cm2_V_s": 0.76}, "PBEsol": {"sign": "as of holes", "Hall_density_1e22_per_cm3": 3.78, "Hall_density_per_atom": 0.784, "Hall_mobility_for_each_nm_of_path_cm2_V_s": 0.906}, "LAK": {"sign": "as of holes", "Hall_density_1e22_per_cm3": 4.4, "Hall_density_per_atom": 0.914, "Hall_mobility_for_each_nm_of_path_cm2_V_s": 0.78}, "HSE06": {"sign": "as of holes", "Hall_density_1e22_per_cm3": 3.89, "Hall_density_per_atom": 0.807, "Hall_mobility_for_each_nm_of_path_cm2_V_s": 0.888}, "r²SCAN with spin–orbit coupling": {"sign": "as of holes", "Hall_density_1e22_per_cm3": 3.73, "Hall_density_per_atom": 0.773, "Hall_mobility_for_each_nm_of_path_cm2_V_s": 0.838}}, "by_band_in_r²SCAN_for_equal_paths": {"about": "The bands near the Fermi level, upwards in energy, but for those with next to no part. Two that a screw axis sticks together on a face of the zone count as one.", "bands": [{"percent_of_the_conductivity": 8.8, "part_of_the_mean_Hall_coefficient_1e-10_m3_C": 2.04}, {"percent_of_the_conductivity": 48.7, "part_of_the_mean_Hall_coefficient_1e-10_m3_C": -0.105}, {"percent_of_the_conductivity": 42.6, "part_of_the_mean_Hall_coefficient_1e-10_m3_C": -0.548}]}, "magnetoresistance": {"about": "The rise of the resistivity in a field, in % and to no finer than 0.001, for equal paths. It depends only on the field times the path. A mean is over fields and currents along x, y and z. These values have no lab check.", "transverse_mean": {"r²SCAN": {"100 T nm": 2.3, "1000 T nm": 51.0}, "PBEsol": {"100 T nm": 2.4, "1000 T nm": 52.0}, "LAK": {"100 T nm": 2.3, "1000 T nm": 51.0}, "HSE06": {"100 T nm": 2.2, "1000 T nm": 50.0}, "r²SCAN with spin–orbit coupling": {"100 T nm": 2.8, "1000 T nm": 76.0}}, "longitudinal_mean": {"r²SCAN": {"100 T nm": 1.3, "1000 T nm": 24.0}, "PBEsol": {"100 T nm": 1.3, "1000 T nm": 24.0}, "LAK": {"100 T nm": 1.3, "1000 T nm": 24.0}, "HSE06": {"100 T nm": 1.3, "1000 T nm": 25.0}, "r²SCAN with spin–orbit coupling": {"100 T nm": 0.87, "1000 T nm": 16.0}}, "in_r²SCAN_at_100_T_nm": {"field along x": {"current along x": 2.0, "current along y": 0.64, "current along z": 3.5}, "field along y": {"current along x": 2.6, "current along y": 0.26, "current along z": 2.3}, "field along z": {"current along x": 4.1, "current along y": 0.68, "current along z": 1.6}}}, "Fermi_surface": {"r²SCAN": {"rho_lambda_1e-16_ohm_m2": {"along a": 27.8, "along b": 11.3, "along c": 24.9, "mean": 18.2}, "mean_speed_1e5_m_s": 4.87, "ballistic_conductance_1e15_S_m2": {"(001)": 0.327, "(100)": 0.321, "(010)": 0.555, "(110)": 0.496, "(101)": 0.329, "(011)": 0.519, "(111)": 0.475}}, "PBEsol": {"rho_lambda_1e-16_ohm_m2": {"along a": 26.1, "along b": 11.4, "along c": 25.8, "mean": 18.2}, "mean_speed_1e5_m_s": 4.37, "ballistic_conductance_1e15_S_m2": {"(001)": 0.319, "(100)": 0.332, "(010)": 0.55, "(110)": 0.493, "(101)": 0.332, "(011)": 0.514, "(111)": 0.474}}, "LAK": {"rho_lambda_1e-16_ohm_m2": {"along a": 27.3, "along b": 11.3, "along c": 25.1, "mean": 18.2}, "mean_speed_1e5_m_s": 5.0, "ballistic_conductance_1e15_S_m2": {"(001)": 0.325, "(100)": 0.325, "(010)": 0.555, "(110)": 0.497, "(101)": 0.33, "(011)": 0.519, "(111)": 0.476}}, "HSE06": {"rho_lambda_1e-16_ohm_m2": {"along a": 25.9, "along b": 11.7, "along c": 23.9, "mean": 18.1}, "mean_speed_1e5_m_s": 5.66, "ballistic_conductance_1e15_S_m2": {"(001)": 0.336, "(100)": 0.339, "(010)": 0.544, "(110)": 0.49, "(101)": 0.342, "(011)": 0.513, "(111)": 0.472}}, "r²SCAN with spin–orbit coupling": {"rho_lambda_1e-16_ohm_m2": {"along a": 34.2, "along b": 11.3, "along c": 31.1, "mean": 20.0}, "mean_speed_1e5_m_s": 4.37, "ballistic_conductance_1e15_S_m2": {"(001)": 0.277, "(100)": 0.269, "(010)": 0.541, "(110)": 0.475, "(101)": 0.278, "(011)": 0.493, "(111)": 0.447}}}, "at_0_K": {"Hall_coefficient_1e-10_m3_C": {"r²SCAN": {"equal_mean_free_paths": {"field along a": 4.63, "field along b": -3.84, "field along c": 3.04, "mean": 1.28}, "equal_relaxation_times": {"field along a": 6.71, "field along b": 1.04, "field along c": 3.76, "mean": 3.84}}}, "largest_change_of_a_component_with_finer_meshes_and_sheets_in_r²SCAN": {"equal_mean_free_paths": {"1e-10_m3_C": 0.008, "percent_of_the_largest_component": 0.2}, "equal_relaxation_times": {"1e-10_m3_C": 0.009, "percent_of_the_largest_component": 0.1}}}, "copper_calculated_likewise": {"Hall_coefficient_at_295_K_1e-10_m3_C": {"with_the_phonons'_scattering": {"r²SCAN": -0.399, "PBEsol": -0.389, "RPBE": -0.477}, "equal_mean_free_paths": {"r²SCAN": -0.357, "PBEsol": -0.358, "LAK": -0.35, "HSE06": -0.375}, "equal_relaxation_times": {"r²SCAN": -0.452, "PBEsol": -0.453, "LAK": -0.444, "HSE06": -0.472}}, "transverse_magnetoresistance_at_100_T_nm_percent": {"r²SCAN": 0.027, "PBEsol": 0.027, "LAK": 0.027, "HSE06": 0.028}}, "structure_in_r²SCAN": {"conventional_cell": {"lengths_A": [7.1996, 4.454, 7.7623], "angles_deg": [90.0, 90.0, 90.0]}, "primitive_vectors_A": [[7.1996, 0.0, 0.0], [0.0, 4.454, 0.0], [0.0, 0.0, 7.7623]], "fractional_sites": [["Y", 0.0073, 0.25, 0.1999], ["Y", 0.4927, 0.75, 0.6999], ["Y", 0.9927, 0.75, 0.8001], ["Y", 0.5073, 0.25, 0.3001], ["Au", 0.2885, 0.25, 0.9074], ["Au", 0.2115, 0.75, 0.4074], ["Au", 0.7115, 0.75, 0.0926], ["Au", 0.7885, 0.25, 0.5926], ["Al", 0.176, 0.25, 0.5796], ["Al", 0.324, 0.75, 0.0796], ["Al", 0.824, 0.75, 0.4204], ["Al", 0.676, 0.25, 0.9204]]}, "notes_on_the_results": {"doubts": ["In HSE06 the program warned of a possible lower state, with a gap or unpaired spins, though true metals can get that warning too. None was searched for.", "For a field along at least one axis, the Hall coefficient's sign depends on the scattering.", "In r²SCAN its ρλ differs 2.5-fold between directions, so a polycrystal's Hall coefficient can lie far from this mean."]}, "run_times": ["r²SCAN relaxation of the crystal, with a search for lower electronic states, in our DFT code (12 atoms): 653 s on 32 vCPUs (Intel Xeon).", "r²SCAN Fermi sheets at 295 K, with their orbits in a magnetic field, in our DFT code, in which at least one calculation stopped for want of memory: 119 s on 16 vCPUs (AMD EPYC).", "r²SCAN Fermi sheets at 295 K, with their orbits in a magnetic field, in our DFT code (12 atoms): 49 s on 16 vCPUs (AMD EPYC).", "r²SCAN Fermi sheets at 0 K, with their orbits in a magnetic field, in our DFT code, 2 runs (12 atoms): 69 to 79 s each on 16 vCPUs (AMD EPYC, Intel Xeon).", "PBEsol Fermi sheets at 295 K, with their orbits in a magnetic field, in our DFT code, in which at least one calculation stopped for want of memory: 216 s on 16 vCPUs (Intel Xeon).", "PBEsol Fermi sheets at 295 K, with their orbits in a magnetic field, in our DFT code (12 atoms): 118 s on 16 vCPUs (Intel Xeon).", "LAK Fermi sheets at 295 K, with their orbits in a magnetic field, in our DFT code, in which at least one calculation stopped for want of memory: 257 s on 16 vCPUs (Intel Xeon).", "LAK Fermi sheets at 295 K, with their orbits in a magnetic field, in our DFT code (12 atoms): 84 s on 16 vCPUs (Intel Xeon).", "HSE06 Fermi sheets at 295 K, with their orbits in a magnetic field, in our DFT code, in which at least one calculation stopped for want of memory: 134 s on 16 vCPUs (AMD EPYC).", "HSE06 Fermi sheets at 295 K, with their orbits in a magnetic field, in our DFT code (12 atoms): 78 s on 16 vCPUs (Intel Xeon).", "r²SCAN with spin–orbit coupling Fermi sheets at 295 K, with their orbits in a magnetic field, in our DFT code, in which at least one calculation stopped for want of memory: 531 s on 16 vCPUs (Intel Xeon).", "r²SCAN with spin–orbit coupling Fermi sheets at 295 K, with their orbits in a magnetic field, in our DFT code (12 atoms): 92 s on 16 vCPUs (AMD EPYC).", "r²SCAN Fermi sheets at 295 K, for the sum over their triangles, in our DFT code (12 atoms): 292 s on 16 vCPUs (Intel Xeon).", "PBEsol Fermi sheets at 295 K, for the sum over their triangles, in our DFT code (12 atoms): 39 s on 16 vCPUs (Intel Xeon).", "LAK Fermi sheets at 295 K, for the sum over their triangles, in our DFT code (12 atoms): 75 s on 16 vCPUs (Intel Xeon).", "HSE06 Fermi sheets at 295 K, for the sum over their triangles, in our DFT code (12 atoms): 70 s on 16 vCPUs (AMD EPYC).", "r²SCAN with spin–orbit coupling Fermi sheets at 295 K, for the sum over their triangles, in our DFT code (12 atoms): 132 s on 16 vCPUs (AMD EPYC)."]}